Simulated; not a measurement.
{"formula": "Na2ReF7", "space_group": "C2/c", "property": "magnetic ordering temperature, exchange couplings and magnons", "method": {"name": "r²SCAN fit to collinear orders' energies, with a classical Monte Carlo", "program": "The DFT code and UppASD 6.0.2", "known_error": "On insulators in our tests, it came within a quarter of the measured ordering temperature for 8 of 17, and was mostly too high."}, "notes": ["The couplings are from the energies of collinear orders, with the relaxed crystal held. 16 runs were made, in cells of up to 40 atoms. The k-meshes have 18 to 36 points.", "The magnons are from linear spin-wave theory without anisotropy.", "The Curie–Weiss temperature is much rougher than an ordering temperature, and can have the wrong sign where couplings compete.", "A coupling's neighbours are the number of such pairs that an atom of its first site has, on average.", "With the same couplings, quantum spins S would have mean-field and Curie–Weiss temperatures (S + 1)/S times as large as these classical ones.", "The values leave out spin–orbit coupling.", "The remaining notes are on the crystal's structure and ground state.", "With spin–orbit coupling a gap in r²SCAN is usually too narrow, so it needn't be nearer the real one than the gap without.", "The magnetic orders were compared without spin–orbit coupling, which is strong on Re, and can change which is lowest.", "r²SCAN can choose the wrong magnetic order, or give one to a crystal that really has none."], "caution": "The crystal's structure or ground state is in some doubt; see the notes after the results.", "values": {"neel_temperature_K": 5.8, "mean_field_temperature_K": 12, "curie_weiss_temperature_K": -13, "model_keeps_the_order": true, "magnon_bandwidth_meV": 3.3, "fastest_magnon_speed_km_per_s": 2.0, "slowest_magnon_speed_km_per_s": 0.53, "mean_spins_with_what_they_induce_μB": {"Re": 2.0}, "chief_couplings": [{"pair": "Re–Re", "distance_Å": 4.58, "neighbours": 2, "spins": "opposed", "J_meV": -1.36}, {"pair": "Re–Re", "distance_Å": 5.16, "neighbours": 2, "spins": "opposed", "J_meV": -0.24}, {"pair": "Re–Re", "distance_Å": 6.14, "neighbours": 2, "spins": "parallel", "J_meV": -0.02}, {"pair": "Re–Re", "distance_Å": 6.29, "neighbours": 2, "spins": "opposed", "J_meV": -0.02}, {"pair": "Re–Re", "distance_Å": 6.76, "neighbours": 2, "spins": "opposed", "J_meV": -0.02}, {"pair": "Re–Re", "distance_Å": 6.95, "neighbours": 4, "spins": "parallel", "J_meV": 0.0}, {"pair": "Re–Re", "distance_Å": 7.51, "neighbours": 4, "spins": "parallel", "J_meV": 0.0}]}, "structure": {"cell": {"a": 12.469, "b": 6.135, "c": 8.615, "beta": 128.01}, "sites": [["Na", "8f", 0.1927, 0.0806, 0.2887], ["Re", "4e", 0, 0.6261, 0.25], ["F", "4e", 0, 0.9428, 0.25], ["F", "8f", 0.0872, 0.3272, 0.027], ["F", "8f", 0.1192, 0.3723, 0.3766], ["F", "8f", 0.1627, 0.2995, 0.7774]], "relaxed_in": "r²SCAN", "starting_structure": "a calculated one from the Alexandria database"}, "ground_state": {"method": "r²SCAN", "program": "dft", "energy_above_hull_meV_per_atom": 2, "magnetic_order": "antiferromagnetic"}, "notes_on_the_results": {"notes": ["They are fitted to E = −Σ J e·e over pairs of unit vectors, so a positive J favours parallel spins. There are 7 couplings, out to 7.5 Å, which take in those of longer bonds. The fit misses the energies by 0.00 meV per spin, where those energies span 3.3 meV per spin.", "All of one atom's couplings add up to: Re +3.20 meV. In such a sum each counts as positive where it favours this order. In the model, parallel spins lie 3.3 meV per spin above this order, with the structure held.", "In the model this order is stable against every small turn, so no spiral, canting or other order lies lower.", "The remaining notes are on the crystal's structure and ground state.", "Without a U, the gap in r²SCAN of a compound with moments on an open d shell can be several times too narrow."]}, "run_times": {"this_property": ["r²SCAN single point, 2 runs (20 atoms, 36 k-points, spin-polarised): 24 to 35 s each on 4 vCPUs (Intel Xeon).", "r²SCAN single point, 14 runs (40 atoms, spin-polarised): from 11 s (18 k-points) to 30 s (24 k-points) on 16 vCPUs (Intel Xeon), summing to 4.0 min.", "UppASD, classical Heisenberg Monte Carlo temperature scan with the model's ground state and spin waves (2 spins and 18 couplings per cell, supercells of some thousands of spins): 16 s on 16 vCPUs (Intel Xeon).", "Together these used 71 vCPU-minutes."]}}